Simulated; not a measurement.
{"subject": "A step of wet etching: the Si–C bond of Si(OSiH₃)₃–CH₃, attacked in water by water, helped by ethylenediamine, with 3 further water molecules", "context": "The cluster is a free molecule that stands for one site of a low-k organosilicate, with no lattice to hold it. The etchant is met in amine etchants and strippers. Clusters and etchants are crossed systematically, so this needn't be a workable etch, and one step's rate isn't a film's etch rate.", "cluster_smiles": "[SiH3]O[Si:1](O[SiH3])(O[SiH3])[CH3:2]", "etchant_smiles": "[OH2:3].NCCN", "numbered_atoms": "1 is the centre, 2 leaves it, and 3 or an atom like it attacks. Protons on N, O, S and halogens are free to move, so the names are of the starting forms.", "total_charge": 0, "method": {"search": "A learned potential (OrbMol-v2), with a correction for the solvent that we fitted to DFT, searched at random for the complexes, intermediates and saddles, with protons passing directly or by way of the other molecules. It kept only paths on which the named etchant breaks the named bond, though a water may bind the centre too, and which leave the cluster's other bonds whole. So an attack by another of the molecules, on another bond or on a capping group may be faster. Most of that search ran on a quicker network that we taught to copy the potential, which then refined the lowest. All structures are closed shells, so no path by way of radicals, or of the solid's own electrons and holes, was searched.", "structures_and_vibrations": "B3LYP-D4 in PySCF, in a C-PCM continuum of water with SMD's radii (but at least 2 Å for metals), then converged the lowest candidates, followed each saddle downhill to both its ends by relaxations in short steps, and gave the vibrations, by differences of its forces. Its basis is def2-SVP on H to F, and def2-TZVP on heavier atoms without the main groups' f functions, with diffuse functions on N, chalcogens and halogens. Every structure, vibration and energy here is from DFT or beyond. ", "energies": "Final energies are single points by PySCF, in the def2-TZVPD basis with density fitting, in SMD's continuum of water at 25 °C, with SMD18's radii for Br and I and at least 2 Å for each metal. Elements past Kr have def2's scalar-relativistic core potentials, and there is no other relativity, no spin–orbit coupling and no counterpoise correction. The second continuum is C-PCM, with 1.2 times the van der Waals radii (1.32 Å for H, and at least 2.4 Å for metals) and no surface tensions. The values in a vacuum are on the same structures. There most ions with two or more negative charges don't bind their last electrons, which only the basis holds in. CCSD(T) is a composite estimate of its basis limit in a vacuum, with ωB97M-V's solvation energy added: Hartree–Fock in quadruple zeta, MP2's correlation extrapolated from triple and quadruple zeta (both by PySCF), and Psi4's DLPNO-CCSD(T) less its local MP2 in triple zeta, with its normal cut-offs, but for a tight one on pairs and looser ones on triples. The bases are jun-cc-pV(n+d)Z for H, B to F and Al to Cl, cc-pwCVnZ for the d block, and aug-cc-pwCVnZ less its highest diffuse shell for the heavier p block, with core potentials from Cu on. The d block's outer cores and the heavier p block's d shells are correlated, and other cores are frozen. On 14 small reactions of ours, the local approximation was 0.014 eV (0.6% of their mean size) from canonical CCSD(T) on average, and at most 0.04 eV (3%), and bound every complex a little too weakly.", "charges_and_bond_orders": "Charges, Wiberg's bond orders (both in intrinsic atomic orbitals) and frontier levels are ωB97M-V's in SMD. Atoms are numbered by their lines in that point's own structure, and angles are in degrees.", "free_energies": "A free energy adds to each method's energy the zero-point and thermal terms of a rigid rotor and harmonic oscillator, with Grimme's free-rotor entropy for soft modes, at 1 mol/L. Each state is the lowest arrangement that was found for it, with no symmetry number or entropy of conformers, so values are for one bond. Changes of conformer and of hydrogen bonds, the moves of protons away from an intermediate's centre or within the reactants' and products' complexes, and a metal's uptake of water are all taken to be fast.", "barriers_and_rates": "The barrier is the largest rise in free energy along the path, from the separate reactants, their complex, or any intermediate that is reached before that rise's top. B3LYP-D4, with estimated thermal terms, judges which minima off the path are so reached. But where such a minimum seemed deep enough to raise the barrier, and its way in lay within about 30 kJ/mol of that top, ωB97M-V at 25 °C settles it for all methods. Every method's barrier is along the path that is lowest by ωB97M-V, which needn't be its own lowest. Rates are Eyring's, with no tunnelling or recrossing. The continuum is that of pure water at 25 °C at every temperature, which is a rough stand-in for a hot or concentrated bath, and its own entropy is counted in the energy. Bringing molecules together costs a gas's entropy here, so a barrier from the separate reactants probably grows too fast with temperature, by roughly 15 kJ/mol in 100 K, and these rates give no reliable activation energy."}, "known_errors": "These calculations missed their check against measurements, in every method. On 31 measured rates of molecules in water, ωB97M-V's barriers are 13 kJ/mol (17%) off on average, which is over a hundredfold in rate. It orders 49 of 53 clearly different pairs of molecules' rates rightly, but its differences are about as far off as the measured ones are large. Against 19 etch rates of Si, Ge and their compounds, each taken as one site's barrier, it's 27 kJ/mol (30%) off, and orders only 16 of 21 clear pairs rightly, so it doesn't predict selectivities. Its 22 activation energies are 30 kJ/mol (51%) too low on average. No molecule tested an oxidation, fluoride's attack on Si, or any bond of Si or Ge but Si–O, and nothing tested HfO₂, ZrO₂, a low-k film or any III–V compound but AlN. Water's own path also runs in such a bath, so a barrier above water's doesn't mean that this etchant slows the step. In our own tests, three new searches in place of the one, with an earlier and less thorough way of following them up, moved 102 barriers by 4 kJ/mol (6%) on average, 13 of them by over 10, and by at most 26. Converging and vibrating the structures again in a triple-zeta basis on every atom moved 21 smaller cases' barriers by 1.2 kJ/mol (1.4%) on average, and by at most 4. The forces leave out the grid's response. Adding it, on a finer grid, moved 34 structures' free energies by 0.3 kJ/mol on average (0.4% of a typical barrier), and by at most 3.", "separate_reactants": {"about": "The zero of every level is the cluster alone at 1 mol/L, and the etchant together with its waters at 1 mol/L, each in the continuum.", "cluster": {"centre": "Si2", "centre's_charge": 1.84, "centre's_neighbours": [{"atoms": "Si2–C1", "group": "CH₃, which leaves", "length_ang": 1.834, "bond_order": 0.82, "charge": -0.93}, {"atoms": "Si2–O3", "group": "O(Si)", "length_ang": 1.637, "bond_order": 0.72, "charge": -1.01, "hydrogen_bonds_accepted": 0, "angle_from_the_leaving_atom": 111}, {"atoms": "Si2–O5", "group": "O(Si)", "length_ang": 1.637, "bond_order": 0.72, "charge": -1.01, "hydrogen_bonds_accepted": 0, "angle_from_the_leaving_atom": 111}, {"atoms": "Si2–O7", "group": "O(Si)", "length_ang": 1.637, "bond_order": 0.72, "charge": -1.01, "hydrogen_bonds_accepted": 0, "angle_from_the_leaving_atom": 111}], "highest_filled_eV": -10.901, "lowest_empty_eV": 0.839}, "etchant_with_its_waters": {"molecules": "C₂H₈N₂ + 4 H₂O", "highest_filled_eV": -9.673}}, "mechanism": "associative: the centre takes a new group, and the bond breaks afterwards", "lowest_path_found": [{"point": "the reactants' complex", "molecules": "Si₄CH₁₂O₃ + C₂H₈N₂ + 4 H₂O", "free_energy_at_25_C_kJ_per_mol": {"ωB97M-V": 30.0, "PBE0-D3(BJ)": 27.9, "r²SCAN-D4": 30.9, "LC-ωPBE-D3(BJ)": 28.2, "ωB97M-V in C-PCM": 36.6}, "energy_without_thermal_terms_by_ωB97M-V_kJ_per_mol": -32.8, "centre": "Si3", "centre's_charge": 1.83, "centre's_neighbours": [{"atoms": "Si3–C8", "group": "CH₃, which leaves", "length_ang": 1.835, "bond_order": 0.82, "charge": -0.93}, {"atoms": "Si3–O2", "group": "O(Si)", "length_ang": 1.647, "bond_order": 0.7, "charge": -1.0, "hydrogen_bonds_accepted": 1, "angle_from_the_leaving_atom": 110}, {"atoms": "Si3–O4", "group": "O(Si)", "length_ang": 1.629, "bond_order": 0.73, "charge": -1.0, "hydrogen_bonds_accepted": 0, "angle_from_the_leaving_atom": 112}, {"atoms": "Si3–O6", "group": "O(Si)", "length_ang": 1.634, "bond_order": 0.73, "charge": -1.0, "hydrogen_bonds_accepted": 0, "angle_from_the_leaving_atom": 111}]}, {"point": "saddle 1", "what": "Between the two ends of its descents, Si3–O9 forms and H31 moves from O9 to N10.", "unstable_mode_per_cm": "386i", "that_mode_mostly_changes": ["N10–H31", "O9–H31"], "free_energy_at_25_C_kJ_per_mol": {"PBE0-D3(BJ)": 75.2, "r²SCAN-D4": 69.5, "LC-ωPBE-D3(BJ)": 73.3, "ωB97M-V in C-PCM": 76.6}, "energy_without_thermal_terms_by_ωB97M-V_kJ_per_mol": 4.0, "centre": "Si3", "centre's_charge": 1.76, "centre's_neighbours": [{"atoms": "Si3–C8", "group": "CH₃, which leaves", "length_ang": 1.862, "bond_order": 0.8, "charge": -0.91}, {"atoms": "Si3–O2", "group": "O(Si)", "length_ang": 1.679, "bond_order": 0.67, "charge": -0.99, "hydrogen_bonds_accepted": 1, "angle_from_the_leaving_atom": 120}, {"atoms": "Si3–O4", "group": "O(Si)", "length_ang": 1.731, "bond_order": 0.58, "charge": -1.03, "hydrogen_bonds_accepted": 0, "angle_from_the_leaving_atom": 99}, {"atoms": "Si3–O6", "group": "O(Si)", "length_ang": 1.657, "bond_order": 0.69, "charge": -1.0, "hydrogen_bonds_accepted": 0, "angle_from_the_leaving_atom": 120}, {"atoms": "Si3–O9", "group": "OH₂", "length_ang": 2.09, "bond_order": 0.3, "charge": -0.73, "hydrogen_bonds_accepted": 1, "angle_from_the_leaving_atom": 85}], "other_changing_bonds": [{"atoms": "O9–H31", "length_ang": 1.141, "bond_order": 0.5}, {"atoms": "N10–H31", "length_ang": 1.389, "bond_order": 0.35}]}, {"point": "intermediate 1", "what": "an adduct", "molecules": "Si₄CH₁₃O₄⁻ + C₂H₉N₂⁺ + 3 H₂O", "free_energy_at_25_C_kJ_per_mol": {"ωB97M-V": 49.8, "LC-ωPBE-D3(BJ)": 49.0, "ωB97M-V in C-PCM": 54.2}, "energy_without_thermal_terms_by_ωB97M-V_kJ_per_mol": -28.8, "centre": "Si3", "centre's_charge": 1.74, "centre's_neighbours": [{"atoms": "Si3–C8", "group": "CH₃, which leaves", "length_ang": 1.878, "bond_order": 0.77, "charge": -0.91}, {"atoms": "Si3–O2", "group": "O(Si)", "length_ang": 1.807, "bond_order": 0.5, "charge": -1.02, "hydrogen_bonds_accepted": 1, "angle_from_the_leaving_atom": 93}, {"atoms": "Si3–O4", "group": "O(Si)", "length_ang": 1.799, "bond_order": 0.5, "charge": -1.01, "hydrogen_bonds_accepted": 1, "angle_from_the_leaving_atom": 95}, {"atoms": "Si3–O6", "group": "O(Si)", "length_ang": 1.709, "bond_order": 0.63, "charge": -0.99, "hydrogen_bonds_accepted": 1, "angle_from_the_leaving_atom": 118}, {"atoms": "Si3–O9", "group": "OH", "length_ang": 1.698, "bond_order": 0.68, "charge": -0.87, "hydrogen_bonds_accepted": 1, "angle_from_the_leaving_atom": 121}]}, {"point": "saddle 2", "what": "Between the two ends of its descents, Si3–C8 breaks and H30 moves from O9 to C8.", "unstable_mode_per_cm": "828i", "that_mode_mostly_changes": ["C8–H30", "O9–H30"], "free_energy_at_25_C_kJ_per_mol": {"ωB97M-V": 154.7, "PBE0-D3(BJ)": 153.7, "r²SCAN-D4": 147.4, "LC-ωPBE-D3(BJ)": 160.5, "ωB97M-V in C-PCM": 157.7}, "energy_without_thermal_terms_by_ωB97M-V_kJ_per_mol": 91.7, "centre": "Si3", "centre's_charge": 1.86, "centre's_neighbours": [{"atoms": "Si3–C8", "group": "CH₃, which leaves", "length_ang": 2.552, "bond_order": 0.23, "charge": -1.01}, {"atoms": "Si3–O2", "group": "O(Si)", "length_ang": 1.635, "bond_order": 0.72, "charge": -1.0, "hydrogen_bonds_accepted": 0, "angle_from_the_leaving_atom": 86}, {"atoms": "Si3–O4", "group": "O(Si)", "length_ang": 1.643, "bond_order": 0.7, "charge": -1.0, "hydrogen_bonds_accepted": 0, "angle_from_the_leaving_atom": 86}, {"atoms": "Si3–O6", "group": "O(Si)", "length_ang": 1.695, "bond_order": 0.62, "charge": -1.01, "hydrogen_bonds_accepted": 1, "angle_from_the_leaving_atom": 172}, {"atoms": "Si3–O9", "group": "OH", "length_ang": 1.66, "bond_order": 0.7, "charge": -0.92, "hydrogen_bonds_accepted": 2, "angle_from_the_leaving_atom": 74}], "other_changing_bonds": [{"atoms": "C8–H30", "length_ang": 1.646, "bond_order": 0.23}, {"atoms": "O9–H30", "length_ang": 1.073, "bond_order": 0.57}]}, {"point": "the products' complex", "molecules": "Si₄H₉O₄⁻ + C₂H₉N₂⁺ + CH₄ + 3 H₂O", "free_energy_at_25_C_kJ_per_mol": {"ωB97M-V": -74.2, "PBE0-D3(BJ)": -72.2, "r²SCAN-D4": -81.8, "LC-ωPBE-D3(BJ)": -74.3, "ωB97M-V in C-PCM": -72.9}, "energy_without_thermal_terms_by_ωB97M-V_kJ_per_mol": -139.9, "centre": "Si3", "centre's_charge": 1.86, "centre's_neighbours": [{"atoms": "Si3–C8", "group": "CH₄, which leaves", "length_ang": 3.865, "bond_order": 0, "charge": -0.67}, {"atoms": "Si3–O2", "group": "O(Si)", "length_ang": 1.665, "bond_order": 0.65, "charge": -1.01, "hydrogen_bonds_accepted": 1}, {"atoms": "Si3–O4", "group": "O(Si)", "length_ang": 1.644, "bond_order": 0.68, "charge": -1.01, "hydrogen_bonds_accepted": 0}, {"atoms": "Si3–O6", "group": "O(Si)", "length_ang": 1.641, "bond_order": 0.69, "charge": -1.01, "hydrogen_bonds_accepted": 0}, {"atoms": "Si3–O9", "group": "O", "length_ang": 1.575, "bond_order": 0.99, "charge": -1.07, "hydrogen_bonds_accepted": 2}]}], "barrier": {"at_25_C_kJ_per_mol": {"ωB97M-V": 154.7, "PBE0-D3(BJ)": 153.7, "r²SCAN-D4": 147.4, "LC-ωPBE-D3(BJ)": 160.5, "ωB97M-V in C-PCM": 157.7}, "range_over_the_methods_kJ_per_mol": 13.1, "that_range_as_percent_of_ωB97M-V's_barrier": 8, "by_ωB97M-V_it_runs": "from the separate reactants to saddle 2", "its_parts_by_ωB97M-V_kJ_per_mol": {"energy_in_a_vacuum": 89.4, "the_continuum": 2.2, "zero_point_energy": 3.7, "thermal_enthalpy": -1.6, "minus_T_times_entropy": 60.9}, "the_same_rise_by_the_structures'_B3LYP-D4_kJ_per_mol": 171.6}, "rates": [{"celsius": 25, "barrier_by_ωB97M-V_kJ_per_mol": 154.7, "log10_of_the_rate_per_second_with_1_mol_per_L_of_etchant": {"ωB97M-V": -14.3, "PBE0-D3(BJ)": -14.1, "r²SCAN-D4": -13.0, "LC-ωPBE-D3(BJ)": -15.3, "ωB97M-V in C-PCM": -14.8}, "log10_of_the_dilute_rate_constant_from_the_separate_reactants_by_ωB97M-V_L_per_mol_s": -14.3}, {"celsius": 80, "barrier_by_ωB97M-V_kJ_per_mol": 165.7, "log10_of_the_rate_per_second_with_1_mol_per_L_of_etchant": {"ωB97M-V": -11.6, "PBE0-D3(BJ)": -11.5, "r²SCAN-D4": -10.6, "LC-ωPBE-D3(BJ)": -12.5, "ωB97M-V in C-PCM": -12.1}}], "net_reaction": {"about": "That bond's reaction with the neutral reagent, between separate molecules in the continuum with no explicit water, each at 1 mol/L but for water, which is pure. Against eight measured equilibria, ωB97M-V's net reactions are 28 kJ/mol (109%) too favourable for the four in which HF replaces a borate's OH, and 6 (47%) off on average for the rest.", "smiles": "C[Si](O[SiH3])(O[SiH3])O[SiH3] + O >> C + O[Si](O[SiH3])(O[SiH3])O[SiH3]", "free_energy_at_25_C_kJ_per_mol": {"ωB97M-V": -94.9, "PBE0-D3(BJ)": -88.9, "r²SCAN-D4": -99.1, "LC-ωPBE-D3(BJ)": -89.6, "CCSD(T)": -96.8, "ωB97M-V in C-PCM": -103.2}, "energy_without_thermal_terms_by_ωB97M-V_kJ_per_mol": -84.5}, "starts_in_the_search": 8722, "series": ["Si–CH₃, with OH or OSiH₃ on the centre, in which what changes is the number of OSiH₃ groups on the centre", "Si(OSiH₃)₃–CH₃ with each etchant"], "structures_ang": {"the separate cluster": ["C -0.436 2.514 -1.015", "Si -0.142 0.832 -0.345", "O -1.552 0.116 0.077", "Si -2.288 -0.923 1.121", "O 0.814 0.897 0.982", "Si 1.932 0.108 1.898", "O 0.594 -0.116 -1.459", "Si 0.783 -1.652 -2.021", "H 0.515 2.979 -1.320", "H -0.908 3.155 -0.255", "H -1.099 2.469 -1.893", "H -1.984 -0.538 2.520", "H -1.806 -2.304 0.877", "H -3.748 -0.852 0.884", "H 2.375 1.025 2.972", "H 1.325 -1.108 2.493", "H 3.090 -0.284 1.059", "H -0.543 -2.267 -2.273", "H 1.557 -1.586 -3.281", "H 1.519 -2.465 -1.022"], "the reactants' complex": ["Si 0.186 3.131 -1.016", "O -0.603 1.993 -0.103", "Si -1.935 1.030 -0.197", "O -1.407 -0.511 -0.251", "Si -1.588 -2.048 -0.809", "O -2.705 1.387 -1.593", "Si -2.926 1.125 -3.203", "C -3.022 1.325 1.250", "O 0.929 1.157 2.210", "N 3.222 0.204 1.070", "C 3.294 0.416 -0.383", "C 2.159 -0.265 -1.136", "N 2.233 -1.733 -1.036", "O 1.664 -2.932 1.356", "O -2.648 -1.970 2.840", "O 0.009 -1.346 2.905", "H 0.557 2.554 -2.329", "H -0.694 4.306 -1.221", "H 1.400 3.524 -0.269", "H -3.018 -2.313 -1.102", "H -0.796 -2.213 -2.051", "H -1.100 -2.992 0.216", "H -2.496 -0.252 -3.548", "H -4.363 1.298 -3.515", "H -2.122 2.103 -3.974", "H -3.902 0.662 1.214", "H -3.374 2.369 1.267", "H -2.476 1.128 2.186", "H 0.401 1.504 1.468", "H 1.778 0.817 1.777", "H 3.320 -0.789 1.292", "H 4.009 0.670 1.526", "H 3.232 1.499 -0.574", "H 4.258 0.072 -0.804", "H 1.190 0.058 -0.726", "H 2.199 0.076 -2.187", "H 3.137 -2.058 -1.390", "H 1.533 -2.154 -1.651", "H 0.585 -1.917 2.342", "H 2.507 -3.046 1.818", "H 1.902 -2.469 0.487", "H -3.108 -1.268 2.358", "H -1.693 -1.709 2.815", "H 0.272 -0.422 2.670"], "saddle 1": ["Si -0.419 2.348 1.416", "O 0.326 1.302 0.362", "Si 0.065 1.179 -1.292", "O -0.868 2.636 -1.344", "Si -2.346 2.987 -1.940", "O -1.184 0.211 -1.787", "Si -1.846 -1.082 -2.526", "C 1.407 1.649 -2.494", "O 1.161 -0.583 -1.046", "N 0.652 -2.288 0.749", "C -0.765 -2.649 0.954", "C -1.589 -1.484 1.485", "N -1.193 -1.113 2.852", "O 1.508 -0.864 3.564", "O 2.762 0.758 1.630", "O 3.886 -0.549 -0.581", "H 0.057 1.955 2.762", "H -0.034 3.757 1.178", "H -1.893 2.205 1.377", "H -3.434 2.273 -1.222", "H -2.571 4.447 -1.780", "H -2.455 2.655 -3.386", "H -2.430 -0.668 -3.825", "H -2.917 -1.640 -1.667", "H -0.826 -2.134 -2.773", "H 1.156 2.570 -3.040", "H 2.353 1.812 -1.954", "H 1.587 0.845 -3.224", "H 1.076 -1.982 1.630", "H 1.171 -1.103 -1.864", "H 0.884 -1.325 -0.225", "H 1.180 -3.115 0.457", "H -1.177 -2.970 -0.015", "H -0.852 -3.507 1.643", "H -1.449 -0.610 0.832", "H -2.656 -1.766 1.420", "H -1.697 -0.274 3.145", "H -1.480 -1.848 3.504", "H 1.967 -0.290 2.912", "H 0.550 -0.874 3.286", "H 1.942 0.915 1.113", "H 3.330 0.267 0.999", "H 2.926 -0.571 -0.816", "H 4.136 -1.479 -0.470"], "intermediate 1": ["Si 1.202 2.130 2.573", "O 0.397 1.340 1.416", "Si 0.055 1.345 -0.358", "O -0.381 1.104 -2.087", "Si 0.529 0.727 -3.383", "O -1.495 0.735 0.025", "Si -2.323 0.887 1.445", "C 0.271 3.205 -0.504", "O 1.358 0.288 -0.618", "N 0.423 -2.322 -0.963", "C 0.660 -3.274 0.159", "C 0.019 -2.840 1.470", "N 0.673 -1.688 2.101", "O -2.932 1.855 -2.631", "O -2.266 -1.490 -1.365", "O 3.097 -0.696 1.356", "H 1.363 1.248 3.761", "H 0.478 3.354 3.021", "H 2.560 2.560 2.136", "H 0.882 -0.717 -3.447", "H -0.258 1.041 -4.607", "H 1.795 1.508 -3.448", "H -2.285 2.268 1.981", "H -3.735 0.563 1.112", "H -1.884 -0.069 2.489", "H -0.435 3.716 0.171", "H 0.115 3.590 -1.522", "H 1.284 3.498 -0.181", "H 0.856 -1.379 -0.810", "H 1.971 0.131 0.132", "H 0.819 -2.689 -1.836", "H -0.596 -2.154 -1.135", "H 0.238 -4.241 -0.149", "H 1.747 -3.388 0.273", "H -1.062 -2.670 1.311", "H 0.106 -3.701 2.150", "H 0.272 -0.798 1.793", "H 0.529 -1.719 3.111", "H -3.448 1.635 -1.842", "H -2.009 1.576 -2.403", "H -2.044 -0.610 -0.973", "H -2.468 -1.305 -2.295", "H 2.287 -1.200 1.679", "H 3.637 -1.352 0.891"], "saddle 2": ["Si 1.805 2.303 -1.866", "O 1.172 0.805 -1.666", "Si 1.102 -0.548 -0.750", "O 2.159 -1.737 -1.159", "Si 3.455 -2.585 -0.613", "O -0.290 -1.210 -1.457", "Si -0.677 -2.735 -1.922", "C 3.017 0.463 0.600", "O 0.559 -0.457 0.816", "N -2.080 0.452 1.065", "C -2.182 1.814 1.654", "C -1.294 2.818 0.932", "N -1.713 3.030 -0.460", "O -2.977 -1.789 2.583", "O -0.416 -2.669 2.115", "O -2.293 0.741 -1.942", "H 1.082 2.932 -2.999", "H 3.247 2.234 -2.199", "H 1.613 3.137 -0.657", "H 3.462 -3.880 -1.337", "H 3.348 -2.846 0.842", "H 4.720 -1.870 -0.900", "H -0.361 -3.722 -0.857", "H 0.043 -3.128 -3.160", "H -2.136 -2.762 -2.187", "H 2.952 1.494 1.000", "H 3.587 -0.130 1.341", "H 3.659 0.523 -0.297", "H -1.082 0.138 1.018", "H 1.514 -0.030 1.054", "H -2.445 0.422 0.100", "H -2.587 -0.265 1.626", "H -1.877 1.740 2.707", "H -3.239 2.119 1.621", "H -0.257 2.451 0.931", "H -1.306 3.750 1.524", "H -1.049 3.649 -0.929", "H -2.610 3.522 -0.481", "H -2.094 -2.207 2.419", "H -3.617 -2.363 2.135", "H -0.025 -1.898 1.632", "H -0.351 -3.409 1.491", "H -1.539 0.120 -1.876", "H -1.995 1.580 -1.488"], "the products' complex": ["Si -1.667 1.696 1.980", "O -0.366 1.308 1.035", "Si -0.109 0.962 -0.573", "O -1.564 0.408 -1.100", "Si -2.387 -0.778 -1.878", "O 0.140 2.408 -1.308", "Si -0.590 3.748 -1.910", "C 0.030 0.897 -4.435", "O 1.092 -0.038 -0.773", "N 1.441 -2.263 0.654", "C 0.208 -3.091 0.759", "C -0.925 -2.370 1.475", "N -0.637 -2.139 2.897", "O 1.948 -1.239 3.345", "O 2.170 1.385 2.369", "O 3.497 0.688 0.034", "H -2.514 0.500 2.202", "H -1.142 2.183 3.275", "H -2.476 2.756 1.330", "H -1.458 -1.831 -2.357", "H -3.365 -1.381 -0.941", "H -3.113 -0.196 -3.032", "H -0.808 4.736 -0.823", "H -1.899 3.404 -2.517", "H 0.294 4.342 -2.939", "H -0.974 1.232 -4.137", "H 0.731 1.741 -4.362", "H 0.001 0.529 -5.471", "H 1.791 -1.971 1.589", "H 0.361 0.091 -3.766", "H 1.274 -1.369 0.078", "H 2.192 -2.789 0.197", "H -0.105 -3.342 -0.263", "H 0.466 -4.025 1.280", "H -1.102 -1.396 0.997", "H -1.840 -2.968 1.320", "H -1.365 -1.549 3.305", "H -0.672 -3.025 3.407", "H 2.022 -0.296 3.070", "H 0.976 -1.464 3.278", "H 1.279 1.432 1.969", "H 2.755 1.209 1.593", "H 3.810 1.428 -0.507", "H 2.601 0.439 -0.347"]}, "run_times": ["search by a learned potential (OrbMol-v2) plus a model of solvation (44 atoms): 1,228 s on 32 vCPUs (Intel Xeon).", "convergence of saddles, with the descents to their ends, by B3LYP-D4 in C-PCM water, in PySCF, 2 runs (44 atoms): 2,075 to 2,687 s each on 16 vCPUs (AMD EPYC, Intel Xeon).", "relaxation of the lowest candidates by B3LYP-D4 in C-PCM water, in PySCF, 3 runs (44 atoms): 1,055 to 1,625 s each on 16 vCPUs (AMD EPYC).", "vibrations by B3LYP-D4 in C-PCM water, in PySCF, 10 runs (44 atoms): 1,195 to 1,641 s each on 32 vCPUs (AMD EPYC, Intel Xeon).", "search by a learned potential (OrbMol-v2) plus a model of solvation, 3 runs (18 to 24 atoms): 213 to 1,442 s each on 16 vCPUs (AMD EPYC).", "relaxation of the lowest candidates by B3LYP-D4 in C-PCM water, in PySCF, 3 runs (18 to 24 atoms): 205 to 395 s each on 8 vCPUs (AMD EPYC, Intel Xeon).", "vibrations by B3LYP-D4 in C-PCM water, in PySCF, 3 runs (18 to 24 atoms): 315 to 399 s each on 16 vCPUs (AMD EPYC).", "search by a learned potential (OrbMol-v2) plus a model of solvation, 2 runs (3 to 5 atoms): 10 to 12 s each on 4 vCPUs (AMD EPYC).", "relaxation of the lowest candidates by B3LYP-D4 in C-PCM water, in PySCF, 2 runs (3 to 5 atoms): 17 to 18 s each on 4 vCPUs (AMD EPYC).", "vibrations by B3LYP-D4 in C-PCM water, in PySCF, 2 runs (3 to 5 atoms): 7 to 10 s each on 4 vCPUs (AMD EPYC).", "def2-TZVPD single points in PySCF, in four functionals in SMD water, and in ωB97M-V also in C-PCM and a vacuum, 5 runs (44 atoms): 719 to 952 s each on 16 vCPUs (AMD EPYC).", "def2-TZVPD single points in PySCF, in four functionals in SMD water, and in ωB97M-V also in C-PCM and a vacuum, 5 runs (3 to 24 atoms): 18 to 461 s each on 4 vCPUs (AMD EPYC)."]}